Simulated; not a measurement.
{"formula": "Ba2Cu2CrF12", "space_group": "P-1", "property": "dielectric response", "method": {"name": "PBEsol+U (U = 2.8 eV on Cr and 7 eV on Cu) perturbation theory, at 0 K, in its magnetic order", "program": "dft", "known_error": "In our tests of PBEsol on magnetic insulators, nearly all with a U, the electronic permittivity was typically 17% above the measured one (17 crystals, whose mean errors ran from 5 to 40%), and the static one typically 15% off, mostly too high, and at worst by about 43% (19, many measured at room temperature)."}, "notes": ["The indices and the reflectance, at normal incidence, hold well below the gap and above the vibrations, and the polarisability is by Clausius and Mossotti's relation. A single permittivity is a mean over directions, and the single index and the reflectance follow from the mean electronic permittivity. The principal indices are listed lowest first, and the birefringence is their spread.", "Tensors have x along a and y in the plane of a and b, and a Born tensor is that of the atom at its site's listed position, with a row for each direction of the field. An element's sites are numbered in the structure's order.", "The listed frequencies are harmonic, at Γ and transverse, with each degenerate set given once. Stability away from Γ wasn't calculated.", "The remaining notes are on the crystal's structure and ground state.", "r²SCAN+U can choose the wrong magnetic order, or give one to a crystal that really has none."], "caution": "Some of these results are doubtful; see the notes after them.", "structure": {"cell": {"a": 5.265, "b": 6.891, "c": 7.348, "alpha": 64.54, "beta": 70.34, "gamma": 73.69}, "sites": [["Ba", "2i", 0.2065, 0.2952, 0.2677], ["Cu", "2i", 0.4455, 0.7242, 0.3312], ["Cr", "1a", 0, 0, 0], ["F", "2i", 0.04, 0.7177, 0.0052], ["F", "2i", 0.0936, 0.8909, 0.2602], ["F", "2i", 0.2524, 0.4677, 0.5422], ["F", "2i", 0.3284, 0.8466, 0.5342], ["F", "2i", 0.3723, 0.0158, 0.8531], ["F", "2i", 0.4717, 0.4032, 0.8623]], "relaxed_in": "r²SCAN+U (U = 1 eV on Cr)", "starting_structure": "a guess, made by putting other elements into another crystal's structure, and relaxing or resizing it with learned potentials"}, "values": {"static_permittivity": 11.8, "electronic_permittivity": 2.97, "ionic_permittivity": 8.78, "refractive_index": 1.72, "principal_refractive_indices": [1.689, 1.72, 1.757], "birefringence": 0.069, "reflectance_below_the_gap": 0.07, "electronic_polarisability_Å3_per_formula_unit": 21.4, "static_permittivity_tensor": [[13.1, 1.3, -1.6], [1.3, 10.7, -2.6], [-1.6, -2.6, 11.5]], "electronic_permittivity_tensor": [[3.06, 0.05, -0.06], [0.05, 2.96, 0.02], [-0.06, 0.02, 2.88]], "born_charges_e": [{"site": "Ba", "mean": 2.83, "tensor": [[2.74, -0.06, -0.09], [0.08, 2.96, 0.16], [-0.06, 0.21, 2.81]]}, {"site": "Cu", "mean": 2.08, "tensor": [[2.13, -0.01, 0.12], [-0.08, 2.07, 0.07], [0.29, -0.09, 2.03]]}, {"site": "Cr", "mean": 4.06, "tensor": [[4.52, 0.22, 0], [0.09, 3.94, -0.05], [-0.53, 0.12, 3.71]]}, {"site": "F1", "mean": -1.09, "tensor": [[-0.81, -0.36, -0.07], [-0.35, -1.83, -0.06], [-0.01, -0.01, -0.63]]}, {"site": "F2", "mean": -1.13, "tensor": [[-1.26, 0.24, -0.69], [0.24, -0.63, 0.23], [-0.58, 0.19, -1.49]]}, {"site": "F3", "mean": -1.21, "tensor": [[-1.28, 0.14, 0.03], [0.16, -1.21, 0.1], [-0.09, 0.14, -1.13]]}, {"site": "F4", "mean": -1.16, "tensor": [[-1.06, -0.01, -0.04], [-0.01, -1.26, -0.16], [-0.16, -0.21, -1.17]]}, {"site": "F5", "mean": -1.2, "tensor": [[-1.79, 0.19, 0.72], [0.19, -0.86, -0.1], [0.79, -0.1, -0.94]]}, {"site": "F6", "mean": -1.16, "tensor": [[-0.92, -0.25, 0.02], [-0.27, -1.21, -0.22], [0.07, -0.2, -1.33]]}], "infrared_active_frequencies_cm-1": [63, 84, 96, 128, 134, 146, 160, 179, 195, 206, 211, 214, 244, 249, 287, 306, 328, 336, 387, 430, 488, 547, 598, 621], "permittivity_that_each_adds": [2.55, 2.22, 0.8, 0.04, 0.65, 0.03, 0.12, 0.2, 0.41, 0.3, 0.21, 0.07, 0.06, 0.19, 0.06, 0.03, 0.01, 0.04, 0.11, 0.09, 0.18, 0.16, 0.14, 0.12], "other_optical_frequencies_cm-1": [65, 77, 83, 95, 120, 128, 139, 146, 159, 165, 195, 206, 236, 246, 262, 271, 304, 324, 394, 455, 489, 498, 517, 598], "highest_polar_longitudinal_frequency_cm-1": 668}, "ground_state": {"method": "r²SCAN+U", "program": "dft", "energy_above_hull_meV_per_atom": 0, "magnetic_order": "antiferromagnetic"}, "notes_on_the_results": {"notes": ["For one entry of the Born tensor of the site F3, PBEsol+U, on its own structure, gives −1.13 e and HSE06 gives 5.91 e. So large a difference is rare in our runs, and either calculation's Born charges may be far off, as may any figure that rests on them.", "In r²SCAN+U the gap is under 0.3 eV, so the crystal was relaxed again in PBEsol+U, with a U of 2.8 eV on Cr and 7 eV on Cu. These results are for that crystal, and the structure that is given is the one from which it began. The new cell is 1.0% larger, and its gap on the k-mesh is 1.20 eV.", "The least direct gap is only 1.20 eV in PBEsol+U, whose gaps are usually too narrow, so the electronic permittivity and the figures that grow with it may be too large. In our tests r²SCAN's ε∞ was 7% above measurement in GaAs, but 29% in Cu₂O, whose band edge has d states.", "Of the 8.78 that the ions add to the mean permittivity, 2.55 comes from the vibration at 63 cm⁻¹ (kinetic energy 54% Ba and 29% F), 2.22 from that at 84 cm⁻¹ (55% Ba and 31% F) and 0.80 from that at 96 cm⁻¹ (55% F, 30% Ba and 13% Cr). The polar vibrations' mean frequency, weighted by what each adds and taken over inverse squares, is 88 cm⁻¹.", "The lowest optical vibration's kinetic energy is 54% Ba and 29% F, and the highest one's 54% F and 45% Cr.", "With so narrow a gap the electronic permittivity can be far off.", "The structure's symmetry forbids piezoelectricity.", "The remaining notes are on the crystal's structure and ground state.", "The crystal has moments on Cu, which has no U, and in our tests on such compounds so narrow a gap in r²SCAN+U was typically a seventh of HSE06's."]}, "run_times": {"this_property": ["PBEsol+U single point, 3 runs (34 atoms, spin-polarised): from 10 s (20 k-points) to 19 s (96 k-points) on 16 vCPUs, summing to 45 s.", "PBEsol+U search for the lowest filling of the orbitals (34 atoms, 6 k-points, spin-polarised, light settings): 3.7 min on 4 vCPUs (Intel Xeon).", "PBEsol+U relaxation (34 atoms, 96 k-points, spin-polarised, 10 steps): 2.5 min on 16 vCPUs (Intel Xeon).", "PBEsol+U single point with band energies, 2 runs (34 atoms, 96 k-points, spin-polarised): 27 s (bands at 61 k-points) and 2.1 min (bands at 110 k-points) on 16 vCPUs.", "PBEsol+U DFPT Γ-point phonons, permittivity and Born charges with their ground state (34 atoms, 48 k-points, further k-points of its own for the field's response, spin-polarised): 4.2 min on 16 vCPUs (AMD EPYC).", "Together these used 2.9 vCPU-hours."]}}